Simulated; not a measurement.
{"pair": "Be–K", "atomic_numbers": [4, 19], "series": ["Short-range repulsion between Be and another atom", "Short-range repulsion between K and another atom"], "about": "The energy of two neutral atoms as they're pushed together, over that of the separate atoms in the same method. It sets how an ion scatters and slows in plasma etching, sputtering and implantation. Each value is that of the lowest electronic state found with the nuclei at rest. A real collision can be too fast to stay in that state, and can eject electrons, and in a solid the neighbours change the last few eV.", "method": "All-electron calculations in PySCF, spin-unrestricted, with scalar relativity (spin-free X2C), Gaussian nuclei, density fitting and no spin–orbit coupling. The basis is Dyall's uncontracted all-electron triple-zeta one, to which we added even-tempered diffuse functions, and d and f functions in its gaps. It has no counterpoise correction. Of the functionals, r²SCAN is the main one, and only ωB97M-V has a term for dispersion.", "search": "At each distance r²SCAN searched the spins and the numbers of filled σ, π, δ and φ orbitals, in the like double-zeta basis, with real orbitals and the symmetry C2v. It moved one electron at a time, tried the neighbouring distances' configurations and orbitals, and tried opposite spins on the two atoms. The other methods ranked up to twelve of its configurations within 2 eV of its lowest, in that basis. Its own lowest few and each of theirs were then run in the triple-zeta basis, where each method gives its lowest. They all start from r²SCAN's orbitals, so they can miss a state that it puts higher or lacks, as where Hartree–Fock would part the two spins further, or slide into another of the same symmetry. No solution's stability was tested, so one may be a saddle point, and too high. For each free atom, up to eight within 2 eV were run in every method. A d-block atom was also run from every high-spin filling of its s and d orbitals, and of their hybrids. Under about 100 eV, Hartree–Fock then made a like search of its own for the pair, and gives the lower of its two results. MP2 and CCSD(T) weren't run on that search's states.", "correlated_methods": "CCSD(T) is unrestricted MP2 in the triple-zeta basis, plus the difference between CCSD(T) and MP2 in the double-zeta one, without its highest empty orbitals. For the pair it's the lowest over the configurations that are lowest in r²SCAN, ωB97M-V or MP2. A run with an amplitude over 0.6 has broken down, and isn't counted, for the pair or for an atom. CCSD(T) also needs the same Hartree–Fock determinant in both bases. So under 100 eV it isn't given where a jump in the difference between their MP2 correlation energies suggests otherwise, as at about 0.2% of points. MP2 and CCSD(T) correlate all 23 electrons.", "formulas": "ZBL, Kr–C and Molière aren't calculations of this pair. They're the general screened Coulomb formulas that simulators of sputtering and implantation use, with the last two on Firsov's screening length, as in SDTrimSP's manual (Mutzke et al., report IPP 2019-02).", "numerical_checks": "A sample of 89 pairs was searched again, about twice as widely. Atoms with open d shells are the hardest to search, and there is one such atom in 39 of those pairs, and two in 14. Of the sample's 1845 distances, the second search was over 0.05 eV lower at 5 (at worst by 0.08 eV, for Mg–La at 2.2 Å, or 4% of its energy of 2.11 eV), and the first at 4 (at worst by 0.12 eV, for Br–Zr at 2 Å, or 7.1% of its energy of -1.67 eV). At 24 test geometries of 12 pairs, a much finer grid, exact integrals on the same density, and dropping fewer nearly dependent functions each moved r²SCAN's repulsion by at most 0.004 eV, and at most 0.7%.", "lab_check": "This sort of pair hasn't been checked against measurements, which we have only for pairs of noble gases. Pairs of noble gases missed our check against 26 curves of 14 pairs, which were fitted to the scattering of fast beams between 1954 and 1974, and mostly come from one review (Leonas, Sov. Phys. Usp. 15, 266 (1973)). At the middles of those curves, from 0.4 to 78 eV, r²SCAN's closest approach is off by a mean 5.4% (the mark was 5%, the signed mean is +3.7% and the worst 13%), CCSD(T)'s by 5.4% and the ZBL formula's by 9.7%. In its changes between pairs, of a mean 0.61 Å, r²SCAN is off by 21% (the mark was a third), with the right sign in 219 of the 222 over 0.1 Å.", "free_atoms_in_r²SCAN": {"Be": {"spin": 0, "highest_filled_level_eV": -5.75}, "K": {"spin": 1, "highest_filled_level_eV": -2.59}}, "energies_eV": [{"distance_Å": 0.07, "r²SCAN": 9809.0, "LDA": 9805.6, "PBE0": 9809.5, "ωB97M-V": 9811.9, "Hartree–Fock": 9815.5, "MP2": 9811.5, "CCSD(T)": 9812.2, "ZBL": 9532.8, "Kr–C": 9892.2, "Molière": 9410.6}, {"distance_Å": 0.1, "r²SCAN": 5827.4, "LDA": 5823.1, "PBE0": 5827.2, "ωB97M-V": 5829.0, "Hartree–Fock": 5833.0, "MP2": 5828.6, "CCSD(T)": 5829.3, "ZBL": 5617.8, "Kr–C": 5856.7, "Molière": 5586.8}, {"distance_Å": 0.125, "r²SCAN": 4112.9, "LDA": 4108.4, "PBE0": 4112.6, "ωB97M-V": 4114.2, "Hartree–Fock": 4118.9, "MP2": 4113.9, "CCSD(T)": 4114.6, "ZBL": 3935.9, "Kr–C": 4118.0, "Molière": 3936.3}, {"distance_Å": 0.15, "r²SCAN": 3059.1, "LDA": 3054.3, "PBE0": 3058.8, "ωB97M-V": 3060.3, "Hartree–Fock": 3065.3, "MP2": 3060.3, "CCSD(T)": 3061.0, "ZBL": 2893.3, "Kr–C": 3040.6, "Molière": 2910.7}, {"distance_Å": 0.2, "r²SCAN": 1871.1, "LDA": 1866.1, "PBE0": 1871.1, "ωB97M-V": 1872.5, "Hartree–Fock": 1877.8, "MP2": 1873.2, "CCSD(T)": 1873.8, "ZBL": 1715.4, "Kr–C": 1825.5, "Molière": 1752.7}, {"distance_Å": 0.25, "r²SCAN": 1227.8, "LDA": 1223.3, "PBE0": 1227.9, "ωB97M-V": 1229.1, "Hartree–Fock": 1233.7, "MP2": 1229.8, "CCSD(T)": 1230.3, "ZBL": 1101.8, "Kr–C": 1192.3, "Molière": 1151.8}, {"distance_Å": 0.3, "r²SCAN": 834.4, "LDA": 830.7, "PBE0": 834.5, "ωB97M-V": 835.6, "Hartree–Fock": 839.2, "MP2": 835.9, "CCSD(T)": 836.4, "ZBL": 746.1, "Kr–C": 822.6, "Molière": 803.9}, {"distance_Å": 0.35, "r²SCAN": 583.5, "LDA": 580.3, "PBE0": 583.7, "ωB97M-V": 584.5, "Hartree–Fock": 587.6, "MP2": 584.7, "CCSD(T)": 585.1, "ZBL": 525.1, "Kr–C": 589.8, "Molière": 586.4}, {"distance_Å": 0.4, "r²SCAN": 420.2, "LDA": 417.2, "PBE0": 420.4, "ωB97M-V": 421.2, "Hartree–Fock": 423.9, "MP2": 421.2, "CCSD(T)": 421.6, "ZBL": 380.7, "Kr–C": 435.2, "Molière": 442.2}, {"distance_Å": 0.45, "r²SCAN": 311.9, "LDA": 309.2, "PBE0": 312.2, "ωB97M-V": 312.9, "Hartree–Fock": 315.4, "MP2": 313.0, "CCSD(T)": 313.3, "ZBL": 282.8, "Kr–C": 328.4, "Molière": 342.2}, {"distance_Å": 0.5, "r²SCAN": 238.7, "LDA": 236.1, "PBE0": 239.0, "ωB97M-V": 239.7, "Hartree–Fock": 242.1, "MP2": 239.8, "CCSD(T)": 240.1, "ZBL": 214.3, "Kr–C": 252.2, "Molière": 270.1}, {"distance_Å": 0.6, "r²SCAN": 151.4, "LDA": 149.2, "PBE0": 151.6, "ωB97M-V": 152.4, "Hartree–Fock": 154.6, "MP2": 152.6, "CCSD(T)": 152.9, "ZBL": 129.1, "Kr–C": 155.3, "Molière": 175.9}, {"distance_Å": 0.7, "r²SCAN": 102.2, "LDA": 100.3, "PBE0": 102.4, "ωB97M-V": 102.8, "Hartree–Fock": 105.2, "MP2": 103.2, "CCSD(T)": 103.4, "ZBL": 81.8, "Kr–C": 100.1, "Molière": 119.3}, {"distance_Å": 0.8, "r²SCAN": 68.81, "LDA": 66.85, "PBE0": 68.77, "ωB97M-V": 69.06, "Hartree–Fock": 71.53, "MP2": 69.47, "CCSD(T)": 69.64, "ZBL": 53.81, "Kr–C": 66.74, "Molière": 83.18}, {"distance_Å": 0.9, "r²SCAN": 45.72, "LDA": 44.07, "PBE0": 45.7, "ωB97M-V": 45.97, "Hartree–Fock": 48.2, "MP2": 46.34, "CCSD(T)": 46.51, "ZBL": 36.45, "Kr–C": 45.79, "Molière": 59.12}, {"distance_Å": 1.0, "r²SCAN": 30.45, "LDA": 29.09, "PBE0": 30.48, "ωB97M-V": 30.72, "Hartree–Fock": 32.67, "MP2": 31.07, "CCSD(T)": 31.21, "ZBL": 25.27, "Kr–C": 32.15, "Molière": 42.62}, {"distance_Å": 1.1, "r²SCAN": 20.59, "LDA": 19.52, "PBE0": 20.7, "ωB97M-V": 20.94, "Hartree–Fock": 22.42, "MP2": 21.25, "CCSD(T)": 21.35, "ZBL": 17.86, "Kr–C": 23.0, "Molière": 31.07}, {"distance_Å": 1.2, "r²SCAN": 14.19, "LDA": 13.48, "PBE0": 14.49, "ωB97M-V": 14.72, "Hartree–Fock": 15.73, "MP2": 15.02, "CCSD(T)": 15.06, "ZBL": 12.82, "Kr–C": 16.72, "Molière": 22.85}, {"distance_Å": 1.3, "r²SCAN": 10.12, "LDA": 9.662, "PBE0": 10.46, "ωB97M-V": 10.77, "Hartree–Fock": 11.42, "MP2": 11.05, "CCSD(T)": 11.03, "ZBL": 9.333, "Kr–C": 12.31, "Molière": 16.93}, {"distance_Å": 1.4, "r²SCAN": 7.505, "LDA": 7.211, "PBE0": 7.864, "ωB97M-V": 8.208, "Hartree–Fock": 8.6, "MP2": 8.398, "CCSD(T)": 8.403, "ZBL": 6.878, "Kr–C": 9.164, "Molière": 12.61}, {"distance_Å": 1.5, "r²SCAN": 5.804, "LDA": 5.569, "PBE0": 6.172, "ωB97M-V": 6.479, "Hartree–Fock": 6.727, "MP2": 6.656, "CCSD(T)": 6.619, "ZBL": 5.126, "Kr–C": 6.882, "Molière": 9.449}, {"distance_Å": 1.6, "r²SCAN": 4.665, "LDA": 4.395, "PBE0": 4.962, "ωB97M-V": 5.234, "Hartree–Fock": 5.439, "MP2": 5.404, "CCSD(T)": 5.331, "ZBL": 3.859, "Kr–C": 5.207, "Molière": 7.111}, {"distance_Å": 1.8, "r²SCAN": 3.072, "LDA": 2.761, "PBE0": 3.198, "ωB97M-V": 3.478, "Hartree–Fock": 3.823, "MP2": 3.584, "CCSD(T)": 3.544, "ZBL": 2.249, "Kr–C": 3.035, "Molière": 4.072}, {"distance_Å": 2.0, "r²SCAN": 1.887, "LDA": 1.653, "PBE0": 1.985, "ωB97M-V": 2.25, "Hartree–Fock": 2.813, "MP2": 2.355, "CCSD(T)": 2.312, "ZBL": 1.355, "Kr–C": 1.802, "Molière": 2.361}, {"distance_Å": 2.2, "r²SCAN": 1.07, "LDA": 0.916, "PBE0": 1.162, "ωB97M-V": 1.412, "Hartree–Fock": 1.867, "MP2": 1.503, "CCSD(T)": 1.468, "ZBL": 0.84, "Kr–C": 1.084, "Molière": 1.383}, {"distance_Å": 2.4, "r²SCAN": 0.551, "LDA": 0.42, "PBE0": 0.651, "ωB97M-V": 0.894, "Hartree–Fock": 1.251, "MP2": 0.97, "CCSD(T)": 0.943, "ZBL": 0.535, "Kr–C": 0.659, "Molière": 0.817}, {"distance_Å": 2.6, "r²SCAN": 0.182, "LDA": -0.025, "PBE0": 0.226, "ωB97M-V": 0.443, "Hartree–Fock": 0.798, "MP2": 0.567, "CCSD(T)": 0.477, "ZBL": 0.348, "Kr–C": 0.404, "Molière": 0.486}, {"distance_Å": 2.8, "r²SCAN": -0.125, "LDA": -0.275, "PBE0": -0.067, "ωB97M-V": 0.161, "Hartree–Fock": 0.434, "MP2": 0.276, "CCSD(T)": 0.188, "ZBL": 0.231, "Kr–C": 0.25, "Molière": 0.291}, {"distance_Å": 3.0, "r²SCAN": -0.29, "LDA": -0.397, "PBE0": -0.222, "ωB97M-V": 0.008, "Hartree–Fock": 0.214, "MP2": 0.123, "CCSD(T)": 0.031, "ZBL": 0.155, "Kr–C": 0.155, "Molière": 0.175}], "closest_approach": {"about": "The turning point of a head-on collision with that energy in the centre-of-mass frame, by interpolating each method's energies.", "values": [{"energy_eV": 1, "distance_Å": {"r²SCAN": 2.223, "LDA": 2.173, "PBE0": 2.256, "ωB97M-V": 2.356, "Hartree–Fock": 2.505, "MP2": 2.387, "CCSD(T)": 2.377, "ZBL": 2.126, "Kr–C": 2.232, "Molière": 2.323}, "formulas'_errors_in_%_of_r²SCAN's_distance": {"ZBL": -4.4, "Kr–C": 0.4, "Molière": 4.5}, "of_the_methods_but_Hartree–Fock": {"spread_in_%_of_r²SCAN's_distance": 9.6, "against_ZBL": "all stop the atoms farther apart"}}, {"energy_eV": 3, "distance_Å": {"r²SCAN": 1.811, "LDA": 1.765, "PBE0": 1.828, "ωB97M-V": 1.869, "Hartree–Fock": 1.961, "MP2": 1.886, "CCSD(T)": 1.879, "ZBL": 1.692, "Kr–C": 1.804, "Molière": 1.912}, "formulas'_errors_in_%_of_r²SCAN's_distance": {"ZBL": -6.6, "Kr–C": -0.3, "Molière": 5.6}, "of_the_methods_but_Hartree–Fock": {"spread_in_%_of_r²SCAN's_distance": 6.7, "against_ZBL": "all stop the atoms farther apart"}}, {"energy_eV": 10, "distance_Å": {"r²SCAN": 1.304, "LDA": 1.289, "PBE0": 1.315, "ωB97M-V": 1.326, "Hartree–Fock": 1.345, "MP2": 1.335, "CCSD(T)": 1.335, "ZBL": 1.278, "Kr–C": 1.37, "Molière": 1.48}, "formulas'_errors_in_%_of_r²SCAN's_distance": {"ZBL": -2.0, "Kr–C": 5.1, "Molière": 13.5}, "of_the_methods_but_Hartree–Fock": {"spread_in_%_of_r²SCAN's_distance": 3.5, "against_ZBL": "all stop the atoms farther apart"}}, {"energy_eV": 30, "distance_Å": {"r²SCAN": 1.004, "LDA": 0.992, "PBE0": 1.004, "ωB97M-V": 1.006, "Hartree–Fock": 1.022, "MP2": 1.009, "CCSD(T)": 1.01, "ZBL": 0.952, "Kr–C": 1.02, "Molière": 1.111}, "formulas'_errors_in_%_of_r²SCAN's_distance": {"ZBL": -5.1, "Kr–C": 1.6, "Molière": 10.7}, "of_the_methods_but_Hartree–Fock": {"spread_in_%_of_r²SCAN's_distance": 1.8, "against_ZBL": "all stop the atoms farther apart"}}, {"energy_eV": 100, "distance_Å": {"r²SCAN": 0.705, "LDA": 0.701, "PBE0": 0.706, "ωB97M-V": 0.707, "Hartree–Fock": 0.713, "MP2": 0.708, "CCSD(T)": 0.708, "ZBL": 0.655, "Kr–C": 0.7, "Molière": 0.748}, "formulas'_errors_in_%_of_r²SCAN's_distance": {"ZBL": -7.2, "Kr–C": -0.8, "Molière": 6.1}, "of_the_methods_but_Hartree–Fock": {"spread_in_%_of_r²SCAN's_distance": 1.1, "against_ZBL": "all stop the atoms farther apart"}}, {"energy_eV": 300, "distance_Å": {"r²SCAN": 0.457, "LDA": 0.4553, "PBE0": 0.4571, "ωB97M-V": 0.4576, "Hartree–Fock": 0.4591, "MP2": 0.4576, "CCSD(T)": 0.4578, "ZBL": 0.4398, "Kr–C": 0.4668, "Molière": 0.4774}, "formulas'_errors_in_%_of_r²SCAN's_distance": {"ZBL": -3.8, "Kr–C": 2.1, "Molière": 4.5}, "of_the_methods_but_Hartree–Fock": {"spread_in_%_of_r²SCAN's_distance": 0.5, "against_ZBL": "all stop the atoms farther apart"}}, {"energy_eV": 1000, "distance_Å": {"r²SCAN": 0.2761, "LDA": 0.2755, "PBE0": 0.2761, "ωB97M-V": 0.2762, "Hartree–Fock": 0.2768, "MP2": 0.2763, "CCSD(T)": 0.2764, "ZBL": 0.2619, "Kr–C": 0.2729, "Molière": 0.2688}, "formulas'_errors_in_%_of_r²SCAN's_distance": {"ZBL": -5.1, "Kr–C": -1.1, "Molière": -2.6}, "of_the_methods_but_Hartree–Fock": {"spread_in_%_of_r²SCAN's_distance": 0.3, "against_ZBL": "all stop the atoms farther apart"}}, {"energy_eV": 3000, "distance_Å": {"r²SCAN": 0.1518, "LDA": 0.1516, "PBE0": 0.1518, "ωB97M-V": 0.1518, "Hartree–Fock": 0.152, "MP2": 0.1518, "CCSD(T)": 0.1518, "ZBL": 0.1469, "Kr–C": 0.1512, "Molière": 0.1473}, "formulas'_errors_in_%_of_r²SCAN's_distance": {"ZBL": -3.2, "Kr–C": -0.4, "Molière": -2.9}, "of_the_methods_but_Hartree–Fock": {"spread_in_%_of_r²SCAN's_distance": 0.1, "against_ZBL": "all stop the atoms farther apart"}}]}, "momentum_transfer_cross_section": {"about": "The classical scattering integral of 1 − cos θ over the impact area, at that energy in the centre-of-mass frame, by our own quadrature. A calculated curve counts only where it's positive, so the pair's attraction is left out. The nuclear stopping is the energy that the moving atom loses to one at rest, integrated over the impact area, and so is that area times half its loss in a head-on collision. It's for the elements' mean masses, and leaves out electronic stopping.", "values": [{"energy_eV": 100, "area_Å²": {"r²SCAN": 2.0, "LDA": 1.97, "PBE0": 2.0, "ωB97M-V": 2.0, "Hartree–Fock": 2.05, "MP2": 2.01, "CCSD(T)": 2.01, "ZBL": 1.73, "Kr–C": 1.99, "Molière": 2.33}, "formulas'_errors_in_%_of_r²SCAN's_area": {"ZBL": -13.4, "Kr–C": -0.7, "Molière": 16.3}, "nuclear_stopping": {"Be on K": {"energy_in_the_laboratory_eV": 123, "eV_Å²": {"r²SCAN": 75.0, "ZBL": 65.0}}, "K on Be": {"energy_in_the_laboratory_eV": 534, "eV_Å²": {"r²SCAN": 325.0, "ZBL": 282.0}}}}, {"energy_eV": 300, "area_Å²": {"r²SCAN": 0.917, "LDA": 0.908, "PBE0": 0.918, "ωB97M-V": 0.92, "Hartree–Fock": 0.93, "MP2": 0.92, "CCSD(T)": 0.922, "ZBL": 0.824, "Kr–C": 0.936, "Molière": 1.03}, "formulas'_errors_in_%_of_r²SCAN's_area": {"ZBL": -10.2, "Kr–C": 2.1, "Molière": 12.0}, "nuclear_stopping": {"Be on K": {"energy_in_the_laboratory_eV": 369, "eV_Å²": {"r²SCAN": 103.0, "ZBL": 92.6}}, "K on Be": {"energy_in_the_laboratory_eV": 1602, "eV_Å²": {"r²SCAN": 447.0, "ZBL": 402.0}}}}, {"energy_eV": 1000, "area_Å²": {"r²SCAN": 0.348, "LDA": 0.347, "PBE0": 0.348, "ωB97M-V": 0.349, "Hartree–Fock": 0.351, "MP2": 0.349, "CCSD(T)": 0.349, "ZBL": 0.317, "Kr–C": 0.351, "Molière": 0.353}, "formulas'_errors_in_%_of_r²SCAN's_area": {"ZBL": -8.9, "Kr–C": 0.8, "Molière": 1.3}, "nuclear_stopping": {"Be on K": {"energy_in_the_laboratory_eV": 1231, "eV_Å²": {"r²SCAN": 131.0, "ZBL": 119.0}}, "K on Be": {"energy_in_the_laboratory_eV": 5338, "eV_Å²": {"r²SCAN": 566.0, "ZBL": 516.0}}}}, {"energy_eV": 3000, "area_Å²": {"r²SCAN": 0.123, "LDA": 0.122, "PBE0": 0.123, "ωB97M-V": 0.123, "Hartree–Fock": 0.123, "MP2": 0.123, "CCSD(T)": 0.123, "ZBL": 0.112, "Kr–C": 0.121, "Molière": 0.116}, "formulas'_errors_in_%_of_r²SCAN's_area": {"ZBL": -8.6, "Kr–C": -1.8, "Molière": -5.4}, "nuclear_stopping": {"Be on K": {"energy_in_the_laboratory_eV": 3692, "eV_Å²": {"r²SCAN": 138.0, "ZBL": 126.0}}, "K on Be": {"energy_in_the_laboratory_eV": 16015, "eV_Å²": {"r²SCAN": 599.0, "ZBL": 547.0}}}}]}, "electronic_states": {"about": "In r²SCAN. The screening is the energy as a share of the bare nuclei's repulsion. The spin is the excess of electrons with one spin over those with the other, or 2S. Where S² is well over S(S + 1), the determinant mixes several spin states, and its spin needn't be the true ground state's. Other methods' spins are given where their lowest configuration's differs. A dipole is positive if the second atom's end is. The next configuration's energy is over the lowest's, and is given only where one that was run lies within 1 eV. It has to differ in its numbers of σ, π, δ or φ electrons, or of doubly filled orbitals.", "values": [{"distance_Å": 0.07, "screening": 0.627, "electrons": "12 σ, 10 π, 1 δ", "spin": 5, "S²": 8.75, "highest_filled_level_eV": -3.57, "dipole_D": 2.16, "starts_tried": 15}, {"distance_Å": 0.1, "screening": 0.532, "electrons": "13 σ, 10 π", "spin": 3, "S²": 3.76, "highest_filled_level_eV": -3.36, "dipole_D": 2.12, "spin_in_other_methods": {"Hartree–Fock": 5}, "next_configuration_eV": 0.09, "starts_tried": 20}, {"distance_Å": 0.125, "screening": 0.47, "electrons": "13 σ, 10 π", "spin": 3, "S²": 3.75, "highest_filled_level_eV": -3.29, "dipole_D": 2.1, "starts_tried": 19}, {"distance_Å": 0.15, "screening": 0.419, "electrons": "13 σ, 10 π", "spin": 3, "S²": 3.75, "highest_filled_level_eV": -3.26, "dipole_D": 2.03, "starts_tried": 19}, {"distance_Å": 0.2, "screening": 0.342, "electrons": "13 σ, 10 π", "spin": 3, "S²": 3.75, "highest_filled_level_eV": -3.23, "dipole_D": 1.84, "starts_tried": 15}, {"distance_Å": 0.25, "screening": 0.28, "electrons": "13 σ, 10 π", "spin": 3, "S²": 3.75, "highest_filled_level_eV": -3.17, "dipole_D": 1.66, "starts_tried": 15}, {"distance_Å": 0.3, "screening": 0.229, "electrons": "13 σ, 10 π", "spin": 3, "S²": 3.75, "highest_filled_level_eV": -3.1, "dipole_D": 1.47, "next_configuration_eV": 0.78, "starts_tried": 15}, {"distance_Å": 0.35, "screening": 0.187, "electrons": "13 σ, 10 π", "spin": 3, "S²": 3.75, "highest_filled_level_eV": -3.06, "dipole_D": 1.27, "next_configuration_eV": 0.5, "starts_tried": 15}, {"distance_Å": 0.4, "screening": 0.154, "electrons": "13 σ, 10 π", "spin": 3, "S²": 3.75, "highest_filled_level_eV": -3.05, "dipole_D": 1.12, "spin_in_other_methods": {"LDA": 1}, "next_configuration_eV": 0.45, "starts_tried": 13}, {"distance_Å": 0.45, "screening": 0.128, "electrons": "13 σ, 10 π", "spin": 3, "S²": 3.75, "highest_filled_level_eV": -3.09, "dipole_D": 1.0, "next_configuration_eV": 0.63, "starts_tried": 14}, {"distance_Å": 0.5, "screening": 0.109, "electrons": "13 σ, 10 π", "spin": 3, "S²": 3.75, "highest_filled_level_eV": -3.24, "dipole_D": 0.88, "starts_tried": 12}, {"distance_Å": 0.6, "screening": 0.083, "electrons": "13 σ, 10 π", "spin": 3, "S²": 3.75, "highest_filled_level_eV": -3.89, "dipole_D": 0.4, "starts_tried": 13}, {"distance_Å": 0.7, "screening": 0.0653, "electrons": "13 σ, 10 π", "spin": 3, "S²": 3.75, "highest_filled_level_eV": -2.94, "dipole_D": 0.26, "spin_in_other_methods": {"LDA": 1, "ωB97M-V": 1, "MP2": 1, "CCSD(T)": 1}, "next_configuration_eV": 0.41, "starts_tried": 12}, {"distance_Å": 0.8, "screening": 0.0503, "electrons": "14 σ, 9 π", "spin": 1, "S²": 0.76, "highest_filled_level_eV": -4.07, "dipole_D": 4.41, "next_configuration_eV": 0.26, "starts_tried": 12}, {"distance_Å": 0.9, "screening": 0.0376, "electrons": "14 σ, 9 π", "spin": 1, "S²": 0.76, "highest_filled_level_eV": -3.69, "dipole_D": 4.82, "next_configuration_eV": 0.31, "starts_tried": 12}, {"distance_Å": 1.0, "screening": 0.0278, "electrons": "14 σ, 9 π", "spin": 1, "S²": 0.76, "highest_filled_level_eV": -3.57, "dipole_D": 5.27, "next_configuration_eV": 0.14, "starts_tried": 13}, {"distance_Å": 1.1, "screening": 0.0207, "electrons": "13 σ, 10 π", "spin": 3, "S²": 3.75, "highest_filled_level_eV": -2.76, "dipole_D": 4.42, "spin_in_other_methods": {"LDA": 1, "PBE0": 1, "ωB97M-V": 1, "MP2": 1, "CCSD(T)": 1}, "next_configuration_eV": 0.05, "starts_tried": 14}, {"distance_Å": 1.2, "screening": 0.0156, "electrons": "13 σ, 10 π", "spin": 3, "S²": 3.75, "highest_filled_level_eV": -2.84, "dipole_D": 5.03, "spin_in_other_methods": {"LDA": 1, "PBE0": 1, "ωB97M-V": 1, "MP2": 1, "CCSD(T)": 1}, "next_configuration_eV": 0.21, "starts_tried": 14}, {"distance_Å": 1.3, "screening": 0.012, "electrons": "13 σ, 10 π", "spin": 3, "S²": 3.75, "highest_filled_level_eV": -2.9, "dipole_D": 5.5, "spin_in_other_methods": {"LDA": 1, "ωB97M-V": 1, "CCSD(T)": 1}, "next_configuration_eV": 0.3, "starts_tried": 14}, {"distance_Å": 1.4, "screening": 0.0096, "electrons": "13 σ, 10 π", "spin": 3, "S²": 3.75, "highest_filled_level_eV": -2.93, "dipole_D": 5.86, "spin_in_other_methods": {"LDA": 1, "ωB97M-V": 1, "CCSD(T)": 1}, "next_configuration_eV": 0.32, "starts_tried": 15}, {"distance_Å": 1.5, "screening": 0.00796, "electrons": "13 σ, 10 π", "spin": 3, "S²": 3.75, "highest_filled_level_eV": -2.93, "dipole_D": 6.11, "spin_in_other_methods": {"LDA": 1, "ωB97M-V": 1, "CCSD(T)": 1}, "next_configuration_eV": 0.27, "starts_tried": 14}, {"distance_Å": 1.6, "screening": 0.00682, "electrons": "13 σ, 10 π", "spin": 3, "S²": 3.75, "highest_filled_level_eV": -2.9, "dipole_D": 6.28, "spin_in_other_methods": {"LDA": 1, "PBE0": 1, "ωB97M-V": 1, "MP2": 1, "CCSD(T)": 1}, "next_configuration_eV": 0.15, "starts_tried": 14}, {"distance_Å": 1.8, "screening": 0.00505, "electrons": "14 σ, 9 π", "spin": 1, "S²": 0.78, "highest_filled_level_eV": -2.87, "dipole_D": 6.85, "spin_in_other_methods": {"Hartree–Fock": 3}, "next_configuration_eV": 0.23, "starts_tried": 14}, {"distance_Å": 2.0, "screening": 0.00345, "electrons": "14 σ, 9 π", "spin": 1, "S²": 0.78, "highest_filled_level_eV": -2.52, "dipole_D": 6.91, "next_configuration_eV": 0.65, "starts_tried": 14}, {"distance_Å": 2.2, "screening": 0.00215, "electrons": "14 σ, 9 π", "spin": 1, "S²": 0.77, "highest_filled_level_eV": -2.28, "dipole_D": 7.0, "next_configuration_eV": 0.43, "starts_tried": 14}, {"distance_Å": 2.4, "screening": 0.00121, "electrons": "14 σ, 9 π", "spin": 1, "S²": 0.76, "highest_filled_level_eV": -2.11, "dipole_D": 7.27, "next_configuration_eV": 0.15, "starts_tried": 15}, {"distance_Å": 2.6, "screening": 0.000432, "electrons": "15 σ, 8 π", "spin": 1, "S²": 0.77, "highest_filled_level_eV": -2.54, "dipole_D": 3.01, "next_configuration_eV": 0.08, "starts_tried": 15}, {"distance_Å": 2.8, "screening": -0.00032, "electrons": "15 σ, 8 π", "spin": 1, "S²": 0.77, "highest_filled_level_eV": -2.57, "dipole_D": 3.42, "next_configuration_eV": 0.27, "starts_tried": 15}, {"distance_Å": 3.0, "screening": -0.000796, "electrons": "15 σ, 8 π", "spin": 1, "S²": 0.78, "highest_filled_level_eV": -2.6, "dipole_D": 3.69, "next_configuration_eV": 0.43, "starts_tried": 9}]}, "convergence_with_the_basis": [{"distance_Å": 0.15, "r²SCAN_eV": {"double_zeta": 3068.5, "triple_zeta": 3059.1, "quadruple_zeta": 3058.0}, "triple_over_quadruple_in_%": 0.0}, {"distance_Å": 0.45, "r²SCAN_eV": {"double_zeta": 314.0, "triple_zeta": 311.9, "quadruple_zeta": 311.9}, "triple_over_quadruple_in_%": 0.0}, {"distance_Å": 1.0, "r²SCAN_eV": {"double_zeta": 30.98, "triple_zeta": 30.45, "quadruple_zeta": 30.4}, "triple_over_quadruple_in_%": 0.2}, {"distance_Å": 1.8, "r²SCAN_eV": {"double_zeta": 3.137, "triple_zeta": 3.072, "quadruple_zeta": 3.059}, "triple_over_quadruple_in_%": 0.4}], "against_VASP": {"about": "How close VASP's PAW files can come. These are other runs than those above: r²SCAN without spin and with Fermi smearing of 0.3 eV, for the pair and its atoms, so that both codes treat spin and occupations alike. The values are free energies. VASP had its PBE-made files, a cubic box of 11 Å and the stated cutoff. Its error is against PySCF with all electrons, and includes those of its frozen cores, its overlapping spheres, its cutoff and its box, and that of PySCF's basis. The box's reached 3.5% in tests with Cs, at 3 eV. VASP's error is given as a percentage only where the all-electron repulsion is over 3 eV. A null is a run that didn't converge or finish, as VASP's may not where its spheres overlap far.", "values": [{"distance_Å": 0.5, "all_electrons_eV": 239.7, "VASP_eV": {"Be and K_pv at 400 eV": 149.9, "Be_sv and K_sv at 400 eV": null, "Be_sv_GW and K_sv_GW at 900 eV": 309.0}, "error_in_%": {"Be and K_pv at 400 eV": -37.4, "Be_sv_GW and K_sv_GW at 900 eV": 28.9}}, {"distance_Å": 0.6, "all_electrons_eV": 152.7, "VASP_eV": {"Be and K_pv at 400 eV": 97.44, "Be_sv and K_sv at 400 eV": 194.2, "Be_sv_GW and K_sv_GW at 900 eV": 194.9}, "error_in_%": {"Be and K_pv at 400 eV": -36.2, "Be_sv and K_sv at 400 eV": 27.2, "Be_sv_GW and K_sv_GW at 900 eV": 27.6}}, {"distance_Å": 0.7, "all_electrons_eV": 102.6, "VASP_eV": {"Be and K_pv at 400 eV": 64.84, "Be_sv and K_sv at 400 eV": 132.4, "Be_sv_GW and K_sv_GW at 900 eV": 119.1}, "error_in_%": {"Be and K_pv at 400 eV": -36.8, "Be_sv and K_sv at 400 eV": 29.0, "Be_sv_GW and K_sv_GW at 900 eV": 16.0}}, {"distance_Å": 0.8, "all_electrons_eV": 68.91, "VASP_eV": {"Be and K_pv at 400 eV": 44.16, "Be_sv and K_sv at 400 eV": 89.25, "Be_sv_GW and K_sv_GW at 900 eV": 72.55}, "error_in_%": {"Be and K_pv at 400 eV": -35.9, "Be_sv and K_sv at 400 eV": 29.5, "Be_sv_GW and K_sv_GW at 900 eV": 5.3}}, {"distance_Å": 0.9, "all_electrons_eV": 45.79, "VASP_eV": {"Be and K_pv at 400 eV": 30.84, "Be_sv and K_sv at 400 eV": 58.25, "Be_sv_GW and K_sv_GW at 900 eV": 45.92}, "error_in_%": {"Be and K_pv at 400 eV": -32.7, "Be_sv and K_sv at 400 eV": 27.2, "Be_sv_GW and K_sv_GW at 900 eV": 0.3}}, {"distance_Å": 1.0, "all_electrons_eV": 30.51, "VASP_eV": {"Be and K_pv at 400 eV": 22.13, "Be_sv and K_sv at 400 eV": 37.02, "Be_sv_GW and K_sv_GW at 900 eV": 30.34}, "error_in_%": {"Be and K_pv at 400 eV": -27.4, "Be_sv and K_sv at 400 eV": 21.3, "Be_sv_GW and K_sv_GW at 900 eV": -0.5}}, {"distance_Å": 1.1, "all_electrons_eV": 20.68, "VASP_eV": {"Be and K_pv at 400 eV": 16.35, "Be_sv and K_sv at 400 eV": 23.54, "Be_sv_GW and K_sv_GW at 900 eV": 20.66}, "error_in_%": {"Be and K_pv at 400 eV": -20.9, "Be_sv and K_sv at 400 eV": 13.8, "Be_sv_GW and K_sv_GW at 900 eV": -0.1}}, {"distance_Å": 1.2, "all_electrons_eV": 14.43, "VASP_eV": {"Be and K_pv at 400 eV": 12.43, "Be_sv and K_sv at 400 eV": 15.51, "Be_sv_GW and K_sv_GW at 900 eV": 14.46}, "error_in_%": {"Be and K_pv at 400 eV": -13.8, "Be_sv and K_sv at 400 eV": 7.5, "Be_sv_GW and K_sv_GW at 900 eV": 0.2}}, {"distance_Å": 1.3, "all_electrons_eV": 10.44, "VASP_eV": {"Be and K_pv at 400 eV": 9.701, "Be_sv and K_sv at 400 eV": 10.84, "Be_sv_GW and K_sv_GW at 900 eV": 10.49}, "error_in_%": {"Be and K_pv at 400 eV": -7.1, "Be_sv and K_sv at 400 eV": 3.8, "Be_sv_GW and K_sv_GW at 900 eV": 0.5}}, {"distance_Å": 1.4, "all_electrons_eV": 7.851, "VASP_eV": {"Be and K_pv at 400 eV": 7.719, "Be_sv and K_sv at 400 eV": 8.044, "Be_sv_GW and K_sv_GW at 900 eV": 7.914}, "error_in_%": {"Be and K_pv at 400 eV": -1.7, "Be_sv and K_sv at 400 eV": 2.5, "Be_sv_GW and K_sv_GW at 900 eV": 0.8}}, {"distance_Å": 1.5, "all_electrons_eV": 6.092, "VASP_eV": {"Be and K_pv at 400 eV": 6.212, "Be_sv and K_sv at 400 eV": 6.213, "Be_sv_GW and K_sv_GW at 900 eV": 6.154}, "error_in_%": {"Be and K_pv at 400 eV": 2.0, "Be_sv and K_sv at 400 eV": 2.0, "Be_sv_GW and K_sv_GW at 900 eV": 1.0}}, {"distance_Å": 1.6, "all_electrons_eV": 4.82, "VASP_eV": {"Be and K_pv at 400 eV": 5.011, "Be_sv and K_sv at 400 eV": 4.919, "Be_sv_GW and K_sv_GW at 900 eV": 4.876}, "error_in_%": {"Be and K_pv at 400 eV": 4.0, "Be_sv and K_sv at 400 eV": 2.1, "Be_sv_GW and K_sv_GW at 900 eV": 1.2}}]}, "run_times": ["a free atom's levels in PySCF, in r²SCAN and then Hartree–Fock, to choose its frozen core, 2 runs (1 atoms): 2 to 3 s each on 16 vCPUs (AMD EPYC).", "all-electron runs of a free atom in PySCF: a search of its configurations in r²SCAN, and then LDA, PBE0, ωB97M-V, Hartree–Fock, MP2 and CCSD(T), 2 runs (1 atoms): 8 to 16 s each on 16 vCPUs (AMD EPYC).", "all-electron runs of the pair at each distance in PySCF: a search of its configurations in r²SCAN, and then LDA, PBE0, ωB97M-V, Hartree–Fock, MP2 and CCSD(T) (2 atoms): 1,420 s on 16 vCPUs (Intel Xeon).", "a search of the pair's configurations, in all-electron Hartree–Fock in PySCF (2 atoms): 101 s on 16 vCPUs (AMD EPYC).", "all-electron r²SCAN single points without spin in PySCF, of the pair and its atoms (2 atoms): 38 s on 16 vCPUs (Intel Xeon)."]}